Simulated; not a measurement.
{"material": "amorphous C₉₂H₈ at 3.156 g/cm³", "nominal_atomic_percent": {"C": 92.0, "H": 8.0}, "how_its_cells_were_made": "Learned potentials (NEPs) cooled 6 melts of about 105 atoms (starting temperature 4000 K) at 8.8 to 560 K/ps, at the stated density. Of several coolings of each, the amorphous one of lowest energy was annealed by the learned potential PET-MAD. The amorphous ones were 5 from NEP89. VASP, in r²SCAN+rVV10 without spin, then relaxed each glass's atoms at 0 K. Springs hindered gas molecules from forming while it was hot. The density is an input. So fast a quench leaves far more dangling bonds than a real film has, and the composition may really crystallise or unmix.", "remarks": ["Some of these results are doubtful; see the notes after them."], "cell": "Number 3 of 5. One cell's values scatter about the glass's.", "atoms_in_the_cell": {"C": 95, "H": 8}, "structure": {"method": "A learned potential's quench, last relaxed in r²SCAN+rVV10 by our DFT code.", "cubic_cell_side_angstrom": 8.456, "positions_angstrom": {"C": [[5.52, 7.97, 0.48], [7.54, 0.39, 2.55], [0.75, 3.06, 5.75], [4.09, 5.72, 5.39], [2.61, 1.49, 6.68], [3.46, 4.44, 7.55], [7.9, 5.03, 1.54], [5.34, 1.12, 2.5], [1.46, 4.48, 5.76], [5.42, 2.95, 4.24], [1.31, 1.28, 0.36], [6.16, 1.43, 7.52], [4.13, 8.23, 1.21], [1.64, 1.71, 1.83], [3.74, 6.81, 7.75], [3.09, 7.92, 0.26], [0.94, 4.18, 1.6], [3.1, 2.22, 2.07], [1.64, 5.26, 3.52], [1.28, 5.23, 7.93], [1.47, 3.96, 0.27], [6.95, 4.41, 2.56], [8.34, 7.93, 7.58], [2.59, 0.53, 5.47], [6.28, 0.74, 0.19], [2.23, 4.27, 4.52], [4.28, 8.02, 4.12], [3.32, 3.52, 2.55], [6.18, 6.35, 4.03], [4.53, 4.09, 3.55], [5.94, 7.14, 6.47], [8.29, 7.59, 5.02], [3.67, 4.69, 4.6], [7.77, 6.68, 3.84], [3.97, 6.71, 2.18], [6.77, 3.73, 4.94], [3.92, 0.66, 4.88], [8.28, 7.45, 2.57], [6.49, 3.12, 1.94], [7.69, 2.47, 1.22], [5.27, 6.93, 7.87], [1.37, 7.61, 2.54], [7.48, 1.0, 1.07], [2.28, 5.04, 6.85], [5.73, 5.23, 2.97], [4.47, 1.97, 5.1], [3.44, 7.1, 3.53], [5.47, 3.43, 0.94], [1.27, 6.65, 0.02], [5.31, 6.12, 1.83], [6.02, 4.46, 0.0], [1.66, 0.62, 2.9], [4.11, 1.1, 1.96], [3.85, 2.43, 6.28], [7.51, 4.52, 0.15], [6.16, 8.34, 2.61], [5.6, 5.99, 5.47], [1.41, 7.77, 7.35], [5.85, 3.9, 7.08], [5.69, 7.76, 3.87], [6.1, 2.21, 3.1], [7.79, 5.68, 6.35], [3.76, 5.5, 0.11], [7.87, 3.06, 8.29], [1.96, 6.75, 3.71], [5.23, 5.65, 0.34], [1.18, 6.9, 5.1], [8.22, 5.45, 7.73], [0.11, 5.32, 4.01], [6.89, 2.68, 7.16], [3.11, 6.38, 6.41], [6.22, 7.24, 1.58], [7.6, 2.74, 5.77], [0.05, 0.56, 0.18], [7.72, 4.09, 3.77], [1.46, 2.42, 6.8], [0.08, 2.81, 3.44], [1.27, 2.65, 4.39], [7.49, 7.24, 6.33], [0.92, 2.71, 8.07], [4.34, 3.57, 6.98], [2.23, 4.71, 2.26], [2.07, 7.06, 1.13], [0.51, 5.53, 5.42], [2.11, 7.51, 6.03], [7.68, 6.65, 1.41], [6.45, 4.82, 5.95], [7.51, 1.43, 5.01], [0.52, 2.8, 2.05], [2.26, 0.48, 7.95], [8.27, 6.76, 0.06], [7.46, 1.65, 3.54], [0.22, 0.58, 5.11], [2.96, 5.86, 1.44], [1.52, 1.08, 4.33]], "H": [[5.08, 2.56, 0.43], [5.35, 1.14, 6.88], [6.2, 8.28, 4.65], [0.53, 0.68, 6.14], [2.52, 3.72, 0.36], [4.61, 3.86, 1.38], [5.42, 8.03, 6.15], [6.65, 0.94, 5.44]]}}, "density": {"method": "It's an input.", "g_per_cm3": 3.16}, "pressure": {"method": "The static pressure at that density, in r²SCAN+rVV10 by our DFT code.", "known_error": "It was within 1.5 GPa of VASP's in 19 films. It depends on the quench, and isn't a prediction of a deposited film's stress.", "caution": "Some of these results are doubtful; see the notes after them.", "gpa": 10.8, "notes_on_the_results": {"caution": ["At this density the quenched network is strongly compressed, so the values below aren't those of a film that is free of stress."]}}, "thermal_conductivity": {"method": "Calculated by the harmonic theory of Allen and Feldman, in r²SCAN+rVV10 without spin, by our plane-wave PAW DFT code. That relaxed the cell's atoms again at its volume, to 0.003 eV/Å, and found its force constants by perturbation theory, at 500 eV and the k-point (¼, ¼, ¼). They were interpolated to 4×4×4 wavevectors. The long-ranged forces of the Born charges are left out in this cell, where the filled and empty levels at that k-point, which may be a defect's, lie within 0.5 eV, and the levels there are smeared by 0.05 eV. A mode's diffusivity sums its couplings to the others by the heat flux, and we gave that sum's delta function a Gaussian's standard deviation of 3.1 meV, which is four spacings of the lower half of the modes. The modes have Bose–Einstein statistics, and the structure is frozen at every temperature. Anharmonicity, the long free paths of sound waves, any electrons' heat and a film's interfaces are left out.", "known_error": "It failed its check, and can read far too low. For 17 films of silicon nitride, silicon and carbon at room temperature, it gave a median 0.7 of the measured value, and 0.4 to 1.0 for eight in ten. It told them apart no better than one constant does. Hydrogenated silicon came out at a third of the measured value, and a bulk diamond-like carbon at under a tenth. Three carbon films read 0.8 to 1.5 at room temperature, and 0.4 to 0.9 at 100 K.", "cautions": ["Some of these results are doubtful; see the notes after them."], "at_300_k_w_per_m_k": 2.39, "along_x_y_and_z_at_300_k_w_per_m_k": [2.3, 2.41, 2.47], "by_temperature_w_per_m_k": {"100 K": 0.48, "150 K": 0.975, "200 K": 1.49, "250 K": 1.97, "300 K": 2.39, "400 K": 3.03, "500 K": 3.46, "600 K": 3.75}, "notes_on_the_results": {"cautions": ["In this cell, halving or doubling the Gaussian changes the value at 300 K by 21%.", "In this cell, halving or doubling the Gaussian changes the value at 100 K by 56%."]}}, "notes_on_the_results": {"remarks": ["1 of the 6 melts ended with crystallites or stacked layers, and is left out."]}, "run_times": ["r²SCAN+rVV10 relaxation, perturbation theory and Allen–Feldman sums in our DFT code (103 atoms): 301 s on 16 vCPUs (AMD EPYC)."]}